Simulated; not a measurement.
{"formula": "Sc2CS", "space_group": "R-3m", "property": "optical response and colour of a metal", "method": {"name": "r²SCAN", "program": "dft", "known_error": "In our tests on 21 metals, its reflectance near 633 nm missed the measured one by 4 percentage points in the median, but by 19 to 28 in copper, TiN and AuAl₂, and in an earlier test by 38 in VN."}, "notes": ["The spectrum is that of independent particles, without local fields or spin–orbit coupling. The free electrons' damping isn't calculated, but taken as 0.1 eV. The transitions between bands are smeared by 0.1 eV, and their lifetimes, which would smooth peaks and dips, are left out.", "A reflectance is a flat surface's at normal incidence, and the colour is that of its mirror reflection in daylight. They and ε are means over polarisations. The film is free-standing and has that mean ε, and the sunlight is AM1.5G. The sphere is far smaller than the wavelength, and a value for a range is a mean over photon energy."], "caution": "Some of these results are doubtful; see the notes after them.", "structure": {"cell": {"a": 3.452, "c": 17.735}, "sites": [["Sc", "6c", 0, 0, 0.2643], ["C", "3a", 0, 0, 0], ["S", "3b", 0, 0, 0.5]], "relaxed_in": "r²SCAN", "starting_structure": "a calculated one from the Alexandria database"}, "values": {"unscreened_plasma_energy_of_free_electrons_eV": null, "polarisation_of_plasmon_and_onset": "none, as they are those of the mean ε", "lowest_plasmon_eV": null, "interband_onset_eV": 0.66, "reflectance_percent": {"450 nm": 36, "550 nm": 39, "633 nm": 38, "650 nm": 38}, "permittivity_at_633_nm": {"ε1": 13, "ε2": 9.5}, "interband_ε2": {"0.5 eV": 0.09, "0.75 eV": 2.7, "1 eV": 6.0, "1.25 eV": 7.2, "1.5 eV": 7.3, "2 eV": 9.9, "3 eV": 7.9, "5 eV": 7.9}, "colour_CIELAB": {"L*": 68, "a*": -1, "b*": 4, "C*": 4}, "sunlight_absorbed_by_an_opaque_piece_percent": 63, "daylight_through_a_10_nm_film_percent": 36, "width_of_hyperbolic_range_eV": 0.0, "absorption_of_a_small_sphere_in_water_um2_per_um3": {"400 to 700 nm": 11, "700 to 1350 nm": 2.9}, "mean_interband_ε2_from_800_to_2500_nm": 5.0}, "ground_state": {"method": "r²SCAN", "program": "dft", "energy_above_hull_meV_per_atom": 0, "magnetic_order": "none"}, "notes_on_the_results": {"notes": ["In this method it is a semimetal, whose few free carriers depend on how the Fermi level is smeared. Their plasma energy comes out about 0.7 eV (0.7 across c and 0.6 along c), which is too rough to count as a value, and the plasmon gets none either.", "Up to 8 eV, the mean ε₂ of the transitions between bands has local peaks of 11 at 2.2 eV, 9.1 at 3.4 eV and 9.9 at 5.8 eV. It first reaches 1 at 0.66 eV.", "The absorption of a small sphere of it in water has no strong, clear peak between 0.5 and 5 eV, but rises to 40 μm² per μm³ by 5 eV. The sphere's plasmon needs ε₁ near −3.5 and a small ε₂.", "From 6.33 eV to 7.66 eV, ε₁ is negative for one polarisation and positive for another. But to count as hyperbolic it has to be larger in size than ε₂ in both, and no such range is 0.05 eV wide. Within that stretch it comes nearest at 6.66 eV, where ε is −1.1 + 7.4i across c and 0.97 + 6.5i along c.", "The remaining notes are on the crystal's structure and ground state.", "The ground state's bands, in r²SCAN, touch or overlap only slightly, and that functional can close a real gap."]}, "run_times": {"this_property": ["r²SCAN single point with independent-particle optics (4 atoms, 1,323 k-points, 30 empty bands): 4.1 min on 4 vCPUs (AMD EPYC)."]}}